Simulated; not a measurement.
{"film": "amorphous In–Ga–Zn oxide (In:Ga:Zn = 2:1:1)", "defect": "one added H", "method": "Plane-wave PAW DFT in VASP 6.6.1, with the potentials In_d, Ga_d_GW, Zn, O and H, at 450 eV, in a periodic amorphous cell of about 72 metal atoms, made self-consistent at the one k-point (¼, ¼, ¼). Each run begins with a rough one in PBEsol, which in a charged cell gives a BRMIX warning, as it starts from neutral atoms. Every run is a single point at a structure that r²SCAN relaxed in our DFT code, in a cell that a learned potential had quenched. A defect's structure is a minimum from a search about one site. It needn't be the lowest there, nor its charge the stable one. The cell has one defect for about 100 O, and a uniform background cancels any charge. Its O are matched to the perfect film's by the least movement, which also names any vacant site, and a distance from the defect is from the nearest of that site and its H. r²SCAN and LAK are meta-GGAs, and HSE06 is a screened hybrid. A quadrupole coupling, as NMR sees it, is C_Q = eQV_zz/h, where V_zz is the largest principal value in size of the electric field gradient at the nucleus, with the atoms at rest and no spin. η is that tensor's asymmetry, from 0 to 1, and near 1 the sign of C_Q means little. Q is 2.85783 for ²H, −25.58 for ¹⁷O, 772 for ¹¹⁵In, 107 for ⁷¹Ga and 122 for ⁶⁷Zn, in mb (Pyykkö, Mol. Phys. 116, 1328, 2018), the last good to 8%. The cores are frozen, so their polarisation is left out. The atoms described are any H, any hydroxyl's O, the nearest metal to any H on metal and, where electrons are trapped, the nearby metal or pair of metals whose spheres gain most s electrons in r²SCAN. Beside an H, those must also match the metals that hold the electrons in our DFT code. If that leaves no O or no metal, the most changed one is added, which is that within 4 Å whose 1s level the defect moves most, up or down. In, Ga and Zn count as bonded to O within 2.65, 2.35 and 2.5 Å, and to H within 2.45, 2.2 and 2.25, and H to O within 1.3.", "film's_making": "The film is modelled by 8 cubic, periodic and stoichiometric cells of 171 atoms, with no surface and no hydrogen of their own. A learned potential cooled each from a melt, at 10 K/ps from 1,900 to 700 K, at no pressure. r²SCAN relaxed the cells to zero pressure, though a cube keeps a shear stress of about 1 GPa, and aged them: it put a vacancy (neutral, and +2) or a proton at each O, or a hydride beside each metal atom, relaxed, undid that and relaxed again, and kept any form that was over 0.04 eV lower with no O–O or metal–metal bond. A wider search can still find lower ones. A sputtered or ALD film isn't made so, and its structure may differ.", "known_errors": "Against PySCF's r²SCAN with all electrons in 11 small molecules, the gradients at In, Ga and Zn were on average 10 to 12% too small with the usual potentials, and 2 to 4% with semicore ones, which free the next s and p shells. With either they were about 4% too small at O, and 3% too large at H. In four cells of amorphous InGaZnO₄, semicore potentials raised In's by 10%, Ga's by 9% and Zn's by 4%. No value here is corrected for that. In five defects' cells with the usual potentials, a cutoff of 600 eV or four k-points moved an element's in r²SCAN by under 1% on average. No larger cell was tried, and no second code has repeated a film.", "lab_check": "Against seven measured couplings of Zn, Ga and O in crystalline oxides and hydroxides, r²SCAN's median miss was 20%, which misses our bar of 15%, LAK's 20% and HSE06's 18%. r²SCAN's were 20 to 26% too small at three Ga, 43% at the one Zn, and up to 17% too large at three O. With semicore potentials, which we tried afterwards, its median miss was 18%. We found none at In or H, or in a film.", "series": "Quadrupole couplings: added H atoms in amorphous In–Ga–Zn oxide (In:Ga:Zn = 2:1:1)", "cell": {"name": "cell 8, site 126", "atoms_with_no_defect": "In36 Ga18 Zn18 O99", "side_Å": 12.94, "film's_density_g/cm³": 6.1}, "charge": "+1", "hydrogen_is": "a hydroxyl", "atoms_within_4_Å_of_the_defect_or_described_below,_by_their_numbers_in_this_cell,_xyz_in_Å": "H 171: 0.00 0.00 0.00; O 79: 0.93 -0.05 -0.29; O 141: -2.26 -0.78 0.27; Zn 63: 0.87 -0.61 -2.30; In 35: 1.98 -0.49 1.55; Zn 69: 1.61 1.87 -1.16; O 157: 0.25 -1.40 2.42; O 86: 0.06 2.85 -0.21; O 100: -1.83 1.38 -1.73; Ga 36: -1.77 2.26 -0.17; Zn 64: -2.12 -0.49 -1.91; Zn 70: -1.48 -1.75 1.79; O 93: -1.91 1.82 1.56; O 83: 1.03 1.34 2.62; O 161: -0.74 -1.58 -2.84; O 158: 1.00 1.15 -3.01; In 17: 1.11 3.25 1.62; O 117: 2.35 -1.83 -2.41; O 88: 2.45 -2.71 1.23; In 3: -0.51 0.30 3.86; O 140: 2.80 2.76 0.34; In 9: -3.55 0.43 1.71; O 73: 3.47 0.75 -1.77; O 163: -2.30 -0.59 3.20", "about_this_form": ["The film doesn't go back once this defect is undone, so its changes include a lasting rearrangement."], "nuclei": [{"nucleus": "²H of atom 171", "is": "a hydroxyl's H", "neighbours_(and_how_many_O_each_metal_has)": "nearest O at 0.972 and 2.41 Å; its O has Zn at 2.08 Å (4 O), In at 2.17 Å (6 O), Zn at 2.21 Å (6 O)", "C_Q_MHz": {"r²SCAN": 0.282, "LAK": 0.283, "HSE06": 0.283}, "η": {"r²SCAN": 0.05, "LAK": 0.06, "HSE06": 0.05}}, {"nucleus": "¹⁷O of atom 79", "is": "a hydroxyl's O", "neighbours_(and_how_many_O_each_metal_has)": "Zn at 2.08 Å (4 O), In at 2.17 Å (6 O), Zn at 2.21 Å (6 O); H at 0.972 Å", "from_the_defect_Å": 0.97, "in_the_perfect_film": "Ga at 1.95 Å (5 O), Zn at 2.01 Å (4 O), In at 2.14 Å (6 O), Zn at 2.17 Å (6 O)", "moved_from_there_Å": 0.24, "in_the_perfect_film_in_r²SCAN": {"C_Q_MHz": 3.15, "η": 0.58}, "C_Q_MHz": {"r²SCAN": -6.07, "LAK": -6.38, "HSE06": -6.09}, "η": {"r²SCAN": 0.71, "LAK": 0.61, "HSE06": 0.76}}, {"nucleus": "¹¹⁵In of atom 17", "is": "the most changed metal within 4 Å", "neighbours": "O at 2.10, 2.14, 2.15, 2.16 and 2.17 Å; nearest metal Zn at 3.14 Å", "from_the_defect_Å": 3.8, "in_the_perfect_film": "O at 2.10, 2.11, 2.15, 2.17 and 2.18 Å; nearest metal Zn at 3.15 Å", "moved_from_there_Å": 0.15, "in_the_perfect_film_in_r²SCAN": {"C_Q_MHz": 223, "η": 0.71}, "C_Q_MHz": {"r²SCAN": 168, "LAK": 166, "HSE06": 176}, "η": {"r²SCAN": 0.62, "LAK": 0.61, "HSE06": 0.61}}], "other_atoms_within_4_Å": {"columns": "the atom (and its neighbours), its distance from the defect in Å, C_Q in MHz in the perfect film in r²SCAN, the same here in r²SCAN, LAK and HSE06, and η here in r²SCAN", "rows": ["O 141 (In2Zn2, was In2GaZn) 2.41 -2.13 -0.60 -0.54 -0.63 0.61", "Zn 63 (4 O) 2.53 -10.6 22.2 22.6 22.6 0.65", "In 35 (6 O) 2.56 211 188 186 198 0.72", "Zn 69 (6 O) 2.72 8.2 -10.1 -10.6 -10.5 0.63", "O 157 (In2Zn2) 2.81 3.54 2.91 2.72 3.05 0.81", "O 86 (In2GaZn) 2.86 1.83 -1.42 -1.33 -1.54 0.32", "O 100 (InGaZn) 2.87 3.46 4.27 3.96 4.47 0.85", "Ga 36 (4 O, was 5 O) 2.88 -19.8 -30.0 -30.2 -31.6 0.36", "Zn 64 (4 O) 2.89 20.7 23.7 24.3 24.3 0.39", "Zn 70 (4 O) 2.91 -20.3 -20.3 -20.6 -21.4 0.52", "O 93 (InGaZn, was In2GaZn) 3.07 -2.91 4.20 3.92 4.37 0.47", "O 83 (In3Zn) 3.12 2.32 2.68 2.53 2.87 0.45", "O 161 (InZn3) 3.33 1.42 -1.25 -1.22 -1.25 0.22", "O 158 (In2Zn2) 3.37 2.34 -1.97 -1.81 -2.12 0.84", "O 117 (In2GaZn) 3.83 -3.52 -3.76 -3.62 -3.88 0.50", "O 88 (In2Zn2) 3.86 3.21 3.19 3.03 3.30 0.77", "In 3 (6 O) 3.91 -265 -305 -302 -321 0.52", "O 140 (In3Zn) 3.94 -0.96 -1.23 -1.18 -1.26 0.96", "In 9 (6 O) 3.96 -91 38 37 39 0.85", "O 73 (In2GaZn) 3.96 -3.15 -3.42 -3.19 -3.58 0.57", "O 163 (In2GaZn) 3.98 2.37 2.70 2.57 2.83 0.20"]}, "run_times": ["r²SCAN ground state, with core levels and field gradients, in VASP, 2 runs (171 to 172 atoms): 875 to 1,074 s each on 16 vCPUs (AMD EPYC, Intel Xeon).", "LAK ground state, with core levels and field gradients, in VASP (172 atoms): 663 s on 16 vCPUs (Intel Xeon).", "HSE06 ground state, with core levels and field gradients, in VASP (172 atoms): 2,272 s on 16 vCPUs (Intel Xeon)."]}